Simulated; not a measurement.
{"formula": "Cu(C2H8N2)2(C2O4)·2H2O", "space_group": "P-1", "property": "a calculation that gave no result", "of": {"calculation": "magnetocrystalline anisotropy", "settings": {"functional": "r2SCAN", "self-consistent": false}}, "method": {"name": "magnetocrystalline anisotropy, for the crystal as relaxed in r²SCAN+rVV10", "program": "dft"}, "notes": ["The remaining notes are on the crystal's structure and ground state.", "Without a U, the gap in r²SCAN+rVV10 of a compound with moments on an open d shell can be several times too narrow.", "r²SCAN+rVV10 can choose the wrong magnetic order, or give one to a crystal that really has none."], "caution": "The crystal's structure or ground state is in some doubt; see the notes after the results.", "structure": {"cell": {"a": 6.324, "b": 6.547, "c": 7.912, "alpha": 90.66, "beta": 107.45, "gamma": 108.13}, "sites": [["N", "2i", 0.1542, 0.3211, 0.0511], ["N", "2i", 0.2665, 0.9877, 0.2152], ["H", "2i", 0.0617, 0.3774, 0.1154], ["H", "2i", 0.1515, 0.3953, 0.9374], ["H", "2i", 0.1826, 0.8652, 0.7364], ["H", "2i", 0.176, 0.0957, 0.7082], ["H", "2i", 0.1976, 0.8835, 0.295], ["H", "2i", 0.2731, 0.2343, 0.389], ["H", "2i", 0.3893, 0.94, 0.1812], ["H", "2i", 0.4749, 0.5331, 0.2353], ["H", "2i", 0.4432, 0.7735, 0.5967], ["H", "2i", 0.5014, 0.3348, 0.0964], ["Cu", "1a", 0, 0, 0], ["C", "2i", 0.0264, 0.441, 0.5853], ["C", "2i", 0.3818, 0.208, 0.312], ["C", "2i", 0.3946, 0.3649, 0.173], ["O", "2i", -0.0087, 0.754, 0.4376], ["O", "2i", 0.0821, 0.5518, 0.7325], ["O", "2i", 0.2531, 0.0141, 0.7943]], "relaxed_in": "r²SCAN+rVV10", "starting_structure": "a measured one from the Crystallography Open Database"}, "ground_state": {"method": "r²SCAN+rVV10", "program": "dft", "energy_above_hull_meV_per_atom": 100, "magnetic_order": "ferromagnetic", "kind_of_order_is_decided_in_this_method": false}, "notes_on_the_results": {"notes": ["The anisotropy is not settled, since second variation couldn't be solved, and self-consistent runs alone aren't made for an order of so low a symmetry. The finest k-mesh has 36 points, with a smearing of 0.05 eV.", "The remaining notes are on the crystal's structure and ground state.", "Its volume ends 5% smaller than in the measured structure from which it began. The calculation leaves out thermal and zero-point expansion.", "The magnetic order is undecided, since the lowest states are too close to rank with confidence."]}, "run_times": {"this_calculation": ["r²SCAN single point with force-theorem magnetic anisotropy, stopped by an error (37 atoms, 36 k-points, spin-polarised): 41 s on 16 vCPUs (AMD EPYC).", "r²SCAN single point (37 atoms, 36 k-points, spin-polarised): 21 s on 16 vCPUs (AMD EPYC).", "pymatgen, Ewald sums of magnetic dipoles: 1 s on 4 vCPUs (AMD EPYC).", "Together these used 17 vCPU-minutes."]}}